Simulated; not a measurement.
{"material": "amorphous Zn₆₆In₂₁Ga₁₃ oxide", "family": "amorphous oxide semiconductors", "design": {"base": "Zn", "second": "Ga", "second_percent": 13, "third": "In", "third_percent": 21, "fourth": null, "fourth_percent": 0}, "nominal_atomic_percent": {"Ga": 5.99, "In": 9.68, "O": 53.92, "Zn": 30.41}, "method": "One cell of this glass, which learned potentials quenched from the melt and DFT then relaxed. One cell's values scatter about the glass's. Springs kept the hot anions from pairing. So fast a quench leaves more disorder than a real glass has, and the composition may really crystallise or unmix. VASP then calculated the cells in r²SCAN+rVV10 at one k-point, without spin. A cell counts as relaxed if no force is over 0.15 eV/Å. A learned potential proposes how the ions follow a strain or a field, and directions in which it slides are pinned. That can leave one cell's modulus a fifth too high. The moduli are Voigt's averages, an upper bound. Neighbours are counted within 1.32 times the cation's usual distance to its three nearest anions, and their means are over the cations. The mean bond length averages each kind of bond's median. The formation energy is from the elements' crystals and molecules, whose runs had their own cutoff and k-meshes, with no correction. The electrons' responses are plain r²SCAN's. ε∞ is from our DFT code, by perturbation theory on a 3×3×3 mesh, with the cells as VASP had relaxed them. The ions' part of κ is VASP's, with Born charges from a finite field at one k-point. The spectrum is VASP's, of independent electrons on a 3×3×3 mesh, with the empty bands raised by HSE06's shift. Tauc's line is fitted where α is 30,000 to 200,000 per cm, and no gap is given where it ends well below the cells' lowest transitions. The index is at 633 nm, from our DFT code's ε∞, with that spectrum's dispersion.", "check_against_measurements": {"summary": "Against measurements on dense films and bulk glasses of oxides and oxynitrides, this method's mean error, and its root-mean-square error in a change, were: density 1% low and 5% (45 cases); Young's modulus 18% low and 21% (29 cases); index 1% high and 3% (34 cases); dielectric constant κ 3% low and 37% (76 cases); Tauc gap 13% low and 23% (31 cases, and 1 with no value). Over amorphous materials of all sorts, they were 1% high and 2% for 50 bond lengths, and 1% high and 13% for 53 coordination numbers. No formation energy or thermal conductivity was compared. Those cases had ε∞ from VASP's finite field at one k-point, so the index and κ with our DFT code's ε∞ haven't been compared with measurements.", "properties": {"density": {"bar": "met", "least_change_taken_as_resolved": "12%"}, "Young's modulus": {"bar": "missed, with an error in a change of 21% (23% among films), against a bar of 11% and 64% for predicting no change", "least_change_taken_as_resolved": "26%"}, "refractive index": {"bar": "missed, with an error in a change of 4.1% among films, against a bar of 3.5% and 19% for predicting no change", "least_change_taken_as_resolved": "7%"}, "dielectric constant κ": {"bar": "missed, with an error in a change of 37% (45% among films), against a bar of 15% and 90% for predicting no change", "least_change_taken_as_resolved": "57%"}, "mean bond length": {"bar": "missed, with an error in a change of 2.7% among films, against a bar of 2% and 22% for predicting no change", "least_change_taken_as_resolved": "4%"}, "mean coordination number": {"bar": "missed, with an error in a change of 13% (15% among films), against a bar of 10% and 69% for predicting no change", "least_change_taken_as_resolved": "17%"}}}, "atoms_in_the_cell": {"Ga": 6, "In": 10, "O": 55, "Zn": 31}, "density_g_per_cm3": 5.889, "youngs_modulus_gpa": 104.169, "mean_coordination": 4.447, "mean_bond_length_angstrom": 2.022, "formation_energy_ev_per_atom": -1.654, "static_dielectric_constant": 13.428, "refractive_index": 2.185, "bulk_modulus_gpa": 103.022, "shear_modulus_gpa": 39.118, "electronic_dielectric_constant": 4.398, "hse06_gap_between_levels_at_gamma_ev": 2.079, "failures": [], "structure_from_the_learned_potential": {"cubic_cell_side_angstrom": 10.834, "positions_angstrom": {"Ga": [[0.928, 6.441, 9.224], [2.566, 2.352, 10.814], [1.765, 10.545, 1.592], [6.002, 6.69, 0.636], [10.564, 1.159, 3.42], [6.958, 3.339, 4.368]], "In": [[5.547, 10.161, 7.479], [3.922, 6.276, 8.885], [8.652, 1.388, 8.566], [4.832, 5.527, 3.419], [4.364, 2.257, 2.319], [10.319, 9.114, 4.285], [3.048, 2.341, 7.494], [10.581, 3.899, 10.392], [9.095, 8.581, 7.296], [2.314, 10.534, 5.304]], "O": [[5.627, 5.567, 10.048], [0.25, 10.306, 0.628], [3.634, 6.406, 4.924], [5.862, 3.715, 2.931], [6.082, 3.879, 5.897], [7.737, 6.294, 1.162], [2.476, 1.406, 9.275], [3.19, 3.981, 2.962], [1.75, 3.955, 0.111], [4.414, 2.577, 0.211], [10.607, 4.63, 2.143], [6.599, 2.685, 9.089], [9.932, 0.412, 5.002], [0.422, 5.633, 5.194], [0.991, 10.526, 3.342], [6.454, 6.71, 4.209], [3.93, 4.173, 8.236], [1.715, 6.755, 2.47], [5.919, 8.423, 0.081], [8.929, 8.574, 10.73], [2.346, 1.46, 1.571], [1.446, 1.098, 6.677], [0.471, 2.599, 4.282], [7.857, 0.434, 10.344], [5.595, 9.637, 5.356], [2.18, 6.594, 7.664], [5.687, 0.747, 1.645], [3.477, 1.153, 4.163], [8.652, 6.514, 6.439], [10.426, 1.846, 9.726], [7.236, 0.704, 7.156], [6.952, 1.441, 4.338], [9.212, 1.23, 2.241], [8.476, 9.109, 5.326], [3.433, 9.373, 6.736], [9.563, 7.57, 3.102], [7.053, 9.454, 2.554], [4.565, 6.645, 1.742], [0.282, 4.794, 8.426], [1.659, 9.627, 9.03], [2.712, 3.789, 6.014], [8.641, 3.6, 0.285], [1.186, 8.647, 5.398], [3.228, 9.521, 1.063], [10.644, 6.127, 10.747], [5.131, 6.635, 7.207], [8.451, 4.358, 3.904], [10.64, 7.772, 8.463], [4.672, 1.266, 6.795], [9.835, 10.423, 8.16], [5.075, 10.606, 9.461], [9.243, 2.921, 7.063], [8.162, 5.65, 8.805], [2.498, 6.878, 10.234], [7.122, 8.669, 8.084]], "Zn": [[1.724, 8.494, 7.435], [10.48, 4.368, 4.047], [2.927, 7.539, 1.161], [8.292, 6.27, 4.572], [7.424, 4.278, 9.854], [5.997, 1.205, 10.483], [8.276, 8.227, 1.709], [1.761, 6.812, 4.45], [5.274, 9.675, 1.381], [2.398, 2.884, 4.36], [1.788, 4.761, 1.887], [6.987, 6.659, 7.587], [4.416, 4.916, 6.298], [7.296, 9.402, 9.938], [8.877, 6.74, 10.195], [4.442, 7.928, 5.824], [10.65, 9.232, 9.886], [5.196, 0.712, 4.942], [10.703, 6.607, 1.828], [4.981, 3.756, 9.741], [8.535, 4.574, 1.913], [8.089, 0.244, 5.524], [6.236, 2.456, 7.175], [9.389, 4.897, 7.374], [3.28, 10.171, 9.775], [1.392, 5.055, 6.737], [6.804, 8.594, 4.265], [10.61, 1.976, 6.15], [9.628, 0.789, 0.408], [7.419, 0.571, 2.536], [0.761, 0.531, 8.581]]}}, "structure_relaxed_by_dft": {"cubic_cell_side_angstrom": 10.805, "positions_angstrom": {"Ga": [[0.922, 6.409, 9.192], [2.549, 2.352, 10.78], [1.763, 10.517, 1.596], [5.987, 6.663, 0.637], [10.555, 1.168, 3.411], [6.956, 3.342, 4.364]], "In": [[5.519, 10.131, 7.452], [3.91, 6.27, 8.864], [8.619, 1.392, 8.558], [4.832, 5.504, 3.412], [4.363, 2.252, 2.321], [10.301, 9.1, 4.267], [3.032, 2.336, 7.476], [10.548, 3.885, 10.387], [9.068, 8.55, 7.265], [2.316, 10.509, 5.3]], "O": [[5.608, 5.539, 10.017], [0.223, 10.223, 0.674], [3.624, 6.385, 4.9], [5.883, 3.709, 2.897], [6.046, 3.881, 5.878], [7.727, 6.266, 1.162], [2.48, 1.384, 9.25], [3.205, 3.98, 2.954], [1.763, 3.976, 0.084], [4.402, 2.566, 0.226], [10.596, 4.592, 2.109], [6.586, 2.673, 9.064], [9.91, 0.415, 4.992], [0.379, 5.648, 5.191], [1.008, 10.491, 3.356], [6.453, 6.674, 4.179], [3.9, 4.165, 8.221], [1.695, 6.75, 2.469], [5.901, 8.394, 0.077], [8.897, 8.549, 10.683], [2.306, 1.477, 1.577], [1.441, 1.092, 6.666], [0.484, 2.602, 4.289], [7.834, 0.433, 10.328], [5.562, 9.605, 5.322], [2.174, 6.562, 7.637], [5.671, 0.746, 1.654], [3.475, 1.143, 4.137], [8.626, 6.505, 6.403], [10.408, 1.836, 9.712], [7.209, 0.697, 7.146], [6.948, 1.442, 4.33], [9.198, 1.259, 2.234], [8.461, 9.08, 5.299], [3.423, 9.356, 6.741], [9.531, 7.539, 3.102], [7.056, 9.436, 2.554], [4.545, 6.631, 1.748], [0.268, 4.754, 8.399], [1.651, 9.584, 9.027], [2.692, 3.783, 5.998], [8.608, 3.569, 0.287], [1.184, 8.622, 5.394], [3.238, 9.507, 1.075], [10.595, 6.111, 10.71], [5.101, 6.634, 7.189], [8.457, 4.347, 3.904], [10.609, 7.743, 8.423], [4.649, 1.262, 6.77], [9.798, 10.396, 8.134], [5.074, 10.573, 9.437], [9.195, 2.906, 7.047], [8.128, 5.631, 8.761], [2.486, 6.863, 10.213], [7.089, 8.647, 8.041]], "Zn": [[1.701, 8.462, 7.416], [10.474, 4.362, 4.021], [2.913, 7.536, 1.164], [8.325, 6.291, 4.514], [7.4, 4.271, 9.834], [5.979, 1.209, 10.463], [8.262, 8.214, 1.692], [1.754, 6.797, 4.45], [5.277, 9.644, 1.391], [2.404, 2.88, 4.348], [1.812, 4.769, 1.868], [6.957, 6.628, 7.53], [4.382, 4.915, 6.289], [7.26, 9.385, 9.891], [8.829, 6.718, 10.149], [4.416, 7.914, 5.796], [10.626, 9.184, 9.866], [5.198, 0.72, 4.916], [10.66, 6.583, 1.812], [4.955, 3.734, 9.715], [8.49, 4.533, 1.921], [8.071, 0.241, 5.517], [6.214, 2.453, 7.153], [9.351, 4.884, 7.328], [3.278, 10.14, 9.765], [1.364, 5.031, 6.713], [6.783, 8.557, 4.256], [10.577, 1.977, 6.142], [9.606, 0.766, 0.413], [7.413, 0.584, 2.523], [0.76, 0.514, 8.559]]}}, "run_times": ["r²SCAN response to a field in our DFT code, 4 runs (102 atoms): 28 to 29 s each on one H100."]}